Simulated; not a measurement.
{"formula": "Tl4Sc3NpTe8", "space_group": "R-3m", "property": "electric field gradients and quadrupole couplings", "method": {"name": "r²SCAN+rVV10", "program": "dft", "known_error": "In our tests on 74 crystals, none a known magnet or with a U, 83 quadrupole couplings lay typically 10% from the measured ones, but small ones can be far off, and in four salts with nearly degenerate d orbitals Fe's Mössbauer splittings were mostly 1.6 to 3 times too large."}, "notes": ["The gradients are for atoms at rest. Vzz is the tensor's principal value of largest size. A coupling is the size of eQVzz/h, for the isotope's tabulated quadrupole moment Q (Stone, IAEA, INDC(NDS)-0833, 2021). A site's number counts its element's sites in the structure's order.", "Spin–orbit coupling is left out, which can move the gradients at and beside Tl, Np and Te. In our tests it moved some heavy elements' by next to nothing, and Bi's in Bi₂Se₃ by over half.", "We haven't compared a gradient at Tl1 and Tl2 with measurement, so the known error doesn't cover it.", "The gradients are those of the magnetic state, whose order, uneven filling of the orbitals or slight distortion can give a site a gradient or an asymmetry that the structure's symmetry forbids. Where it makes a site's atoms differ, the largest is given. An NQR line leaves out the hyperfine field of that order, which would split it.", "The remaining notes are on the crystal's structure and ground state.", "A partly filled 5f shell has several states in r²SCAN, and a calculation can end in one that is up to 0.1 eV per atom above the lowest, with another gap and another ranking of the magnetic orders.", "The ground state's moments on neptunium are the spins alone, without the orbital moments that spin–orbit coupling brings. The real moments on neptunium, and their order, may be quite different, or they may vanish.", "The ground state's band edges weren't searched for again with spin–orbit coupling, so its gap with that may be too wide. The ground state's two gaps alone don't show whether spin–orbit coupling has inverted the bands.", "With spin–orbit coupling a gap in r²SCAN+rVV10 is usually too narrow, unless the bands are inverted, so it needn't be nearer the real one than the gap without.", "r²SCAN+rVV10 can choose the wrong magnetic order, or give one to a crystal that really has none."], "caution": "The crystal's structure or ground state is in some doubt; see the notes after the results.", "structure": {"cell": {"a": 8.615, "c": 24.106}, "sites": [["Tl", "3a", 0, 0, 0], ["Tl", "9e", 0.5, 0, 0], ["Sc", "9d", 0.5, 0, 0.5], ["Np", "3b", 0, 0, 0.5], ["Te", "6c", 0, 0, 0.2343], ["Te", "18h", 0.1589, 0.8411, 0.0966]], "relaxed_in": "r²SCAN+rVV10", "starting_structure": "a calculated one from the Alexandria database"}, "values": {"sites": {"Tl1": {"Vzz_1e21_V_per_m2": -5.42, "asymmetry": 0.03}, "Tl2": {"Vzz_1e21_V_per_m2": -3.52, "asymmetry": 0.21}, "Sc": {"Vzz_1e21_V_per_m2": -0.53, "asymmetry": 0.09, "Vzz_axis": "at 44° to its shortest bond (to Te)", "isotope": "45Sc", "quadrupole_coupling_size_MHz": 2.8, "highest_NQR_line_MHz": 0.599}, "Np": {"Vzz_1e21_V_per_m2": null}, "Te1": {"Vzz_1e21_V_per_m2": 2.28, "asymmetry": 0.0}, "Te2": {"Vzz_1e21_V_per_m2": -7.34, "asymmetry": 0.53}}}, "ground_state": {"method": "r²SCAN+rVV10", "program": "dft", "energy_above_hull_meV_per_atom": 13, "magnetic_order": "antiferromagnetic", "kind_of_order_is_decided_in_this_method": false}, "notes_on_the_results": {"notes": ["In 10²¹ V/m², Vzz comes out as +5.28 (asymmetry 0.03) at Np. That isn't given as a value, since the f shell may be partly filled, and this calculation can't be relied on for which of its orbitals are filled.", "Among the atoms of Sc, Vzz lies along 3 different directions.", "The remaining notes are on the crystal's structure and ground state.", "The magnetic order is undecided, since the lowest states are too close to rank with confidence.", "In r²SCAN+rVV10, a gap as narrow as this crystal's is often half the real one, or less."]}, "run_times": {"this_property": ["r²SCAN+rVV10 single point with electric field gradients (32 atoms, 54 k-points, spin-polarised): 55 s on 16 vCPUs (AMD EPYC)."]}}